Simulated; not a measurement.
{"material": "TiS on diamond(111)", "family": "contacts to diamond", "design": {"semiconductor": "diamond", "face": "(111)", "contact": "TiS", "termination": null}, "name": "TiS on diamond(111)", "semiconductor": "diamond", "semiconductor_face": "(111)", "contact": "TiS", "contact_structure": "relaxed from COD 9008918", "contact_space_group": "P6_3/mmc", "spin": "none, so any magnetic order is left out", "terminating_element": null, "segregated_element": null, "method": "Periodic cells of alternating semiconductor and contact, each with two interfaces and its own orientation of the contact, which takes the strain. The learned potential PET-MAD chose each cell's endings and arrangement. Our DFT code then relaxed all but the semiconductor's middle in r²SCAN (PAW, 480 eV). A barrier joins r²SCAN's Fermi level to the bulk's HSE06 band edges through the electrostatic potential in that middle, with spin–orbit coupling in the valence edge. It and the interface energy are means of the cell's two interfaces. The interface energy is against the bulk semiconductor and the strained contact, whose strain energy is the learned potential's, at the chemical potentials given, which are in the middle of any range that is left free, and against the pure element for any added atoms. That with no reservoir has each cell at the potentials that favour it least, of those that the two crystals allow. A relaxation has settled once its forces are under 0.12 eV/Å and the next step promises under 0.03 eV, or once they are under 0.35 eV/Å and two steps have gained under 0.03 eV.", "check_against_measurements": {"summary": "This method failed its comparison with measurements on such contacts. Against published hole barriers of 38 contacts on bare or terminated diamond, it was 0.62 eV off (root mean square), and 0.31 eV too high on average. The difference between two contacts or terminations was 0.66 eV off, which ties with the 0.67 eV of predicting none. Compounds and interface energies are unchecked. That comparison came before terminated faces were made to keep their order, and a rerun of most of those cases was no better. The calculated gap is 5.30 eV, against a measured 5.47 (as quoted by Baumann and Nemanich, Journal of Applied Physics 83, 2072, 1998). So these values are this method's, and aren't known to be a real contact's.", "properties": {}}, "notes": ["with one cell, the barrier is that of the arrangement found, and another search could give a different one", "every interface is clean and at 0 K; the search lets the outer 3 to 4 Å of each crystal mix, which for a reactive metal can take up most or all of the contact, as that may be only 11 Å thick", "the search is short and can miss the lowest arrangement, and the barriers have no image lowering or band bending", "the k-mesh is shifted to leave out the zone's centre, so states at a band's very edge aren't sampled; a negative barrier means that the Fermi level lies in the band, and its size is rough", "VASP supplied the band edges' small steps from the k-mesh to the true extrema, and the spin–orbit shift"], "electron_barrier_eV": 3.92, "hole_barrier_eV": 1.38, "hse06_band_gap_eV": 5.3, "interface_energy_J_per_m2": 3.17, "interface_energy_with_no_reservoir_J_per_m2": 4.5, "values_are": "means over the cells", "cells_without_a_result": 0, "barrier_standard_error_eV": 0.14, "barrier_standard_error_is": "from the 0.14 eV by which such a contact's cells usually scatter", "chemical_potentials_against_the_elements_eV": {"C": 0.0, "Ti": -1.59, "S": -1.59}, "cells": [{"contact_face": "(0001)", "contact_strains_percent": [1.9, 1.9], "area_angstrom2": 38.4, "formula": "C126S16Ti20", "electron_barrier_eV": 3.92, "hole_barrier_eV": 1.38, "interface_energy_J_per_m2": 3.17, "k_mesh": [6, 6, 1], "largest_force_eV_per_angstrom": 0.32, "relaxation_settled": true, "thickest_mixed_layer_angstrom": 0.0, "contact_atoms": 36, "contact_atoms_over_3.6_angstrom_from_the_semiconductors": 20, "structure_from_the_learned_potential": {"lattice_angstrom": [[-1.259, 6.541, 0.0], [-5.035, -4.361, 0.0], [-0.623, -1.813, 32.971]], "species": ["Ti", "Ti", "Ti", "Ti", "S", "S", "S", "S", "Ti", "Ti", "Ti", "Ti", "C", "C", "C", "C", "C", "C", "C", "C", "C", "C", "C", "C", "C", "C", "C", "C", "C", "C", "C", "C", "C", "C", "C", "C", "C", "C", "C", "C", "C", "C", "C", "C", "C", "C", "C", "C", "C", "C", "C", "C", "C", "C", "C", "C", "C", "C", "C", "C", "C", "C", "C", "C", "C", "C", "C", "C", "C", "C", "C", "C", "C", "C", "C", "C", "C", "C", "C", "C", "C", "C", "C", "C", "C", "C", "C", "C", "C", "C", "C", "C", "C", "C", "C", "C", "C", "C", "C", "C", "C", "C", "C", "C", "C", "C", "C", "C", "C", "C", "C", "C", "C", "C", "C", "C", "C", "C", "C", "C", "C", "C", "C", "C", "C", "C", "C", "C", "C", "C", "C", "C", "C", "C", "C", "C", "C", "C", "Ti", "Ti", "Ti", "Ti", "S", "S", "S", "S", "Ti", "Ti", "Ti", "Ti", "S", "S", "S", "S", "Ti", "Ti", "Ti", "Ti", "S", "S", "S", "S"], "cartesian_positions_angstrom": [[-5.673, 0.889, -13.349], [-5.28, -2.103, -13.327], [-2.929, 3.297, -13.328], [-2.493, 0.078, -13.282], [-5.038, 2.902, -12.007], [-4.404, -0.469, -11.733], [-2.429, 5.141, -11.725], [-1.994, 1.859, -11.648], [-5.09, -2.587, -10.21], [-3.469, 3.544, -10.212], [-5.283, 1.223, -10.216], [-2.54, -0.051, -10.184], [-5.04, 2.905, -8.495], [-3.79, 0.721, -8.478], [-1.266, 0.739, -8.485], [-2.506, -1.462, -8.474], [-2.52, 2.903, -8.449], [-5.032, -1.445, -8.452], [-1.274, 5.087, -8.452], [-5.049, -2.907, -7.98], [-1.254, -0.726, -7.977], [-3.775, 3.639, -7.974], [-3.784, -0.734, -7.978], [-2.523, 1.464, -7.984], [-5.039, 1.444, -7.979], [-1.262, 3.633, -7.976], [-1.259, -0.716, -6.412], [-1.256, 3.634, -6.414], [-5.035, -2.91, -6.414], [-3.77, 3.64, -6.411], [-3.769, -0.726, -6.41], [-5.024, 1.454, -6.413], [-2.523, 1.447, -6.414], [-3.772, 2.186, -5.91], [-5.032, 0.002, -5.909], [-2.512, 4.368, -5.907], [-1.261, 2.176, -5.911], [-3.771, -2.183, -5.91], [0.007, -0.003, -5.909], [-2.516, -0.0, -5.902], [-3.773, 2.18, -4.365], [-5.036, 0.001, -4.361], [-2.518, 4.362, -4.36], [-1.261, 2.177, -4.361], [-3.779, -2.182, -4.364], [-6.29, 2.178, -4.364], [-2.52, -0.001, -4.361], [-5.034, -1.456, -3.854], [-1.26, 5.089, -3.854], [-3.778, 0.727, -3.852], [-5.033, 2.906, -3.856], [-1.257, 0.721, -3.854], [-2.519, 2.908, -3.854], [-2.521, -1.456, -3.854], [-5.036, -1.454, -2.313], [-1.259, 5.088, -2.313], [-3.777, 0.727, -2.313], [-5.036, 2.907, -2.313], [-1.259, 0.727, -2.313], [-2.518, 2.907, -2.313], [-2.518, -1.454, -2.313], [-3.777, -0.727, -1.799], [-5.036, 1.454, -1.799], [-2.518, 1.454, -1.799], [-3.777, 3.634, -1.799], [-5.036, -2.907, -1.799], [-1.259, 3.634, -1.799], [-1.259, -0.727, -1.799], [-3.777, -0.727, -0.257], [-5.036, 1.454, -0.257], [-2.518, 1.454, -0.257], [-3.777, 3.634, -0.257], [-5.036, -2.907, -0.257], [-1.259, 3.634, -0.257], [-1.259, -0.727, -0.257], [-2.518, 0.0, 0.257], [-3.777, 2.18, 0.257], [-1.259, 2.18, 0.257], [-2.518, 4.361, 0.257], [-3.777, -2.18, 0.257], [-5.036, 0.0, 0.257], [-1.259, 6.541, 0.257], [-2.518, 0.0, 1.799], [-3.777, 2.18, 1.799], [-1.259, 2.18, 1.799], [-2.518, 4.361, 1.799], [-3.777, -2.18, 1.799], [-5.036, 0.0, 1.799], [-1.259, 6.541, 1.799], [-1.259, 0.727, 2.313], [-2.518, 2.907, 2.313], [-5.036, -1.454, 2.313], [-1.259, 5.088, 2.313], [-2.518, -1.454, 2.313], [-3.777, 0.727, 2.313], [-5.036, 2.907, 2.313], [-1.249, 0.728, 3.86], [-2.523, 2.906, 3.853], [-5.034, -1.458, 3.857], [-1.254, 5.087, 3.852], [-2.51, -1.455, 3.854], [-3.776, 0.725, 3.85], [-5.024, 2.908, 3.852], [-2.514, 1.453, 4.368], [-5.024, -2.91, 4.366], [-3.775, 3.639, 4.375], [-5.035, 1.455, 4.372], [-3.771, -0.734, 4.365], [-1.252, -0.73, 4.364], [-1.261, 3.632, 4.364], [-5.023, -2.923, 5.912], [-3.766, 3.627, 5.922], [-2.506, 1.452, 5.91], [-1.253, -0.733, 5.912], [-3.772, -0.728, 5.911], [-1.249, 3.627, 5.908], [-5.014, 1.446, 5.917], [-3.77, -2.179, 6.425], [-2.511, 0.0, 6.415], [-6.279, 2.16, 6.42], [-5.036, -0.007, 6.422], [-1.247, 2.177, 6.419], [-2.502, 4.35, 6.42], [-3.759, 2.174, 6.432], [-2.509, -0.003, 7.976], [-3.773, -2.174, 7.994], [-6.294, 2.166, 7.986], [-5.023, 0.006, 7.988], [-3.758, 2.18, 7.996], [-1.244, 2.174, 7.992], [-2.524, 4.361, 7.986], [-2.506, -1.455, 8.462], [-1.254, 0.727, 8.454], [-3.771, 0.717, 8.458], [-5.015, -1.445, 8.497], [-1.268, 5.087, 8.486], [-2.506, 2.896, 8.494], [-5.032, 2.904, 8.506], [-1.24, 3.653, 10.194], [-3.526, -1.954, 10.23], [-0.309, 0.084, 10.222], [-3.72, 1.858, 10.219], [-2.603, 5.021, 11.73], [-1.78, 1.761, 11.666], [-4.41, -0.264, 11.734], [-5.034, 2.903, 12.015], [-1.276, 3.558, 13.294], [-0.849, 0.313, 13.341], [-3.538, 1.356, 13.338], [-3.136, -1.616, 13.356], [-2.521, -0.008, 15.082], [-5.048, -2.196, 14.898], [-3.141, 3.289, 14.904], [-5.649, 1.07, 14.788], [-3.211, -1.952, 16.517], [-0.412, 0.279, 16.49], [-3.982, 1.548, 16.492], [-1.191, 3.748, 16.464], [-2.517, 5.063, 18.068], [-5.045, 2.92, 18.202], [-1.879, 1.818, 17.904], [-4.386, -0.356, 18.071]]}, "structure_relaxed_in_r2scan": {"lattice_angstrom": [[-1.259, 6.541, 0.0], [-5.035, -4.361, 0.0], [-0.637, -1.836, 33.032]], "species": ["Ti", "Ti", "Ti", "Ti", "S", "S", "S", "S", "Ti", "Ti", "Ti", "Ti", "C", "C", "C", "C", "C", "C", "C", "C", "C", "C", "C", "C", "C", "C", "C", "C", "C", "C", "C", "C", "C", "C", "C", "C", "C", "C", "C", "C", "C", "C", "C", "C", "C", "C", "C", "C", "C", "C", "C", "C", "C", "C", "C", "C", "C", "C", "C", "C", "C", "C", "C", "C", "C", "C", "C", "C", "C", "C", "C", "C", "C", "C", "C", "C", "C", "C", "C", "C", "C", "C", "C", "C", "C", "C", "C", "C", "C", "C", "C", "C", "C", "C", "C", "C", "C", "C", "C", "C", "C", "C", "C", "C", "C", "C", "C", "C", "C", "C", "C", "C", "C", "C", "C", "C", "C", "C", "C", "C", "C", "C", "C", "C", "C", "C", "C", "C", "C", "C", "C", "C", "C", "C", "C", "C", "C", "C", "Ti", "Ti", "Ti", "Ti", "S", "S", "S", "S", "Ti", "Ti", "Ti", "Ti", "S", "S", "S", "S", "Ti", "Ti", "Ti", "Ti", "S", "S", "S", "S"], "cartesian_positions_angstrom": [[-5.692, 0.953, -13.402], [-5.272, -2.098, -13.38], [-2.916, 3.286, -13.382], [-2.453, 0.077, -13.322], [-5.036, 2.932, -11.97], [-4.402, -0.434, -11.764], [-2.402, 5.14, -11.725], [-1.979, 1.873, -11.7], [-5.121, -2.561, -10.227], [-3.434, 3.545, -10.233], [-5.302, 1.221, -10.239], [-2.496, -0.013, -10.176], [-5.036, 2.91, -8.526], [-3.787, 0.717, -8.487], [-1.263, 0.742, -8.478], [-2.503, -1.455, -8.478], [-2.51, 2.907, -8.451], [-5.028, -1.443, -8.45], [-1.269, 5.085, -8.454], [-5.039, -2.898, -7.98], [-1.245, -0.723, -7.986], [-3.771, 3.635, -7.982], [-3.778, -0.736, -7.986], [-2.527, 1.467, -7.992], [-5.042, 1.448, -7.984], [-1.254, 3.635, -7.99], [-1.267, -0.716, -6.417], [-1.256, 3.631, -6.423], [-5.038, -2.914, -6.416], [-3.777, 3.64, -6.415], [-3.769, -0.729, -6.415], [-5.034, 1.456, -6.416], [-2.525, 1.454, -6.42], [-3.78, 2.184, -5.917], [-5.032, -0.003, -5.914], [-2.511, 4.368, -5.918], [-1.263, 2.178, -5.912], [-3.779, -2.184, -5.917], [-0.003, -0.002, -5.913], [-2.522, 0.007, -5.905], [-3.772, 2.188, -4.368], [-5.03, 0.001, -4.365], [-2.52, 4.361, -4.37], [-1.257, 2.18, -4.364], [-3.772, -2.177, -4.37], [-6.288, 2.174, -4.364], [-2.515, 0.003, -4.361], [-5.031, -1.455, -3.856], [-1.257, 5.081, -3.856], [-3.773, 0.733, -3.855], [-5.033, 2.911, -3.857], [-1.251, 0.726, -3.856], [-2.514, 2.91, -3.854], [-2.515, -1.452, -3.854], [-5.036, -1.454, -2.313], [-1.259, 5.088, -2.313], [-3.777, 0.727, -2.313], [-5.036, 2.907, -2.313], [-1.259, 0.727, -2.313], [-2.518, 2.907, -2.313], [-2.518, -1.454, -2.313], [-3.777, -0.727, -1.799], [-5.036, 1.454, -1.799], [-2.518, 1.454, -1.799], [-3.777, 3.634, -1.799], [-5.036, -2.907, -1.799], [-1.259, 3.634, -1.799], [-1.259, -0.727, -1.799], [-3.777, -0.727, -0.257], [-5.036, 1.454, -0.257], [-2.518, 1.454, -0.257], [-3.777, 3.634, -0.257], [-5.036, -2.907, -0.257], [-1.259, 3.634, -0.257], [-1.259, -0.727, -0.257], [-2.518, 0.0, 0.257], [-3.777, 2.18, 0.257], [-1.259, 2.18, 0.257], [-2.518, 4.361, 0.257], [-3.777, -2.18, 0.257], [-5.036, 0.0, 0.257], [-1.259, 6.541, 0.257], [-2.518, 0.0, 1.799], [-3.777, 2.18, 1.799], [-1.259, 2.18, 1.799], [-2.518, 4.361, 1.799], [-3.777, -2.18, 1.799], [-5.036, 0.0, 1.799], [-1.259, 6.541, 1.799], [-1.259, 0.727, 2.313], [-2.518, 2.907, 2.313], [-5.036, -1.454, 2.313], [-1.259, 5.088, 2.313], [-2.518, -1.454, 2.313], [-3.777, 0.727, 2.313], [-5.036, 2.907, 2.313], [-1.253, 0.719, 3.857], [-2.518, 2.902, 3.855], [-5.031, -1.456, 3.856], [-1.256, 5.082, 3.856], [-2.519, -1.452, 3.856], [-3.771, 0.728, 3.855], [-5.031, 2.904, 3.855], [-2.51, 1.451, 4.37], [-5.031, -2.912, 4.365], [-3.775, 3.635, 4.364], [-5.032, 1.45, 4.366], [-3.776, -0.726, 4.369], [-1.255, -0.734, 4.366], [-1.257, 3.628, 4.368], [-5.036, -2.908, 5.914], [-3.775, 3.637, 5.912], [-2.517, 1.449, 5.918], [-1.263, -0.729, 5.914], [-3.778, -0.727, 5.916], [-1.258, 3.635, 5.914], [-5.036, 1.456, 5.913], [-3.78, -2.185, 6.416], [-2.519, -0.004, 6.423], [-6.293, 2.179, 6.414], [-5.038, 0.004, 6.416], [-1.257, 2.182, 6.418], [-2.516, 4.358, 6.416], [-3.778, 2.185, 6.415], [-2.514, -0.004, 7.99], [-3.766, -2.179, 7.985], [-6.296, 2.179, 7.982], [-5.026, 0.009, 7.988], [-3.767, 2.172, 7.981], [-1.246, 2.171, 7.992], [-2.525, 4.357, 7.986], [-2.503, -1.454, 8.456], [-1.262, 0.729, 8.453], [-3.774, 0.715, 8.452], [-5.019, -1.444, 8.491], [-1.266, 5.088, 8.482], [-2.51, 2.894, 8.482], [-5.03, 2.902, 8.531], [-1.276, 3.648, 10.178], [-3.506, -1.949, 10.241], [-0.339, 0.088, 10.235], [-3.685, 1.833, 10.23], [-2.628, 5.035, 11.729], [-1.793, 1.761, 11.702], [-4.405, -0.294, 11.767], [-5.029, 2.882, 11.972], [-1.316, 3.554, 13.325], [-0.854, 0.352, 13.385], [-3.534, 1.37, 13.382], [-3.119, -1.68, 13.405], [-2.519, -0.009, 15.096], [-5.041, -2.178, 14.918], [-3.14, 3.29, 14.948], [-5.66, 1.068, 14.817], [-3.226, -1.926, 16.545], [-0.404, 0.293, 16.512], [-4.005, 1.503, 16.523], [-1.182, 3.726, 16.49], [-2.527, 5.049, 18.087], [-5.042, 2.91, 18.217], [-1.89, 1.807, 17.938], [-4.403, -0.385, 18.119]]}}], "notes_on_the_results": {"notes": ["the search could add or remove atoms at the chemical potentials given, as if from a reservoir, and the interface energy includes what that gained; had the two crystals been their only source, with pure elements left over, the same cells would give 4.50 J/m², or less if those elements reacted in turn"]}, "run_times": ["structure search with the learned potential PET-MAD (162 atoms): 754 s on 16 vCPUs (Intel Xeon).", "r²SCAN relaxation in our DFT code (162 atoms): 133 s on 16 vCPUs (AMD EPYC).", "r²SCAN single point in our DFT code (162 atoms): 363 s on 16 vCPUs (AMD EPYC)."]}